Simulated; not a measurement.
{"subject": "A step of wet etching: the Si–O bond of Si(OSiH₃)F₂–OSiH₃, attacked in water by H₃O⁺ (hydrolysis), with 3 further water molecules", "context": "The cluster is a free molecule that stands for one site of SiO₂, with no lattice to hold it. The etchant is met in acid baths. Clusters and etchants are crossed systematically, so this needn't be a workable etch, and one step's rate isn't a film's etch rate.", "cluster_smiles": "F[Si:1](F)(O[SiH3])[O:2][SiH3]", "etchant_smiles": "[OH3+:3]", "numbered_atoms": "1 is the centre, 2 leaves it, and 3 or an atom like it attacks. Protons on N, O, S and halogens are free to move, so the names are of the starting forms.", "total_charge": 1, "method": {"search": "A learned potential (OrbMol-v2), with a correction for the solvent that we fitted to DFT, searched at random for the complexes, intermediates and saddles, with protons passing directly or by way of the other molecules. It kept only paths on which the named etchant breaks the named bond, though a water may bind the centre too, and which leave the cluster's other bonds whole. So an attack by another of the molecules, on another bond or on a capping group may be faster. Most of that search ran on a quicker network that we taught to copy the potential, which then refined the lowest. All structures are closed shells, so no path by way of radicals, or of the solid's own electrons and holes, was searched.", "structures_and_vibrations": "B3LYP-D4 in PySCF, in a C-PCM continuum of water with SMD's radii (but at least 2 Å for metals), then converged the lowest candidates, followed each saddle downhill to both its ends by relaxations in short steps, and gave the vibrations, by differences of its forces. Its basis is def2-SVP on H to F, and def2-TZVP on heavier atoms without the main groups' f functions, with diffuse functions on N, chalcogens and halogens. Every structure, vibration and energy here is from DFT or beyond. ", "energies": "Final energies are single points by PySCF, in the def2-TZVPD basis with density fitting, in SMD's continuum of water at 25 °C, with SMD18's radii for Br and I and at least 2 Å for each metal. Elements past Kr have def2's scalar-relativistic core potentials, and there is no other relativity, no spin–orbit coupling and no counterpoise correction. The second continuum is C-PCM, with 1.2 times the van der Waals radii (1.32 Å for H, and at least 2.4 Å for metals) and no surface tensions. The values in a vacuum are on the same structures. There most ions with two or more negative charges don't bind their last electrons, which only the basis holds in. CCSD(T) is a composite estimate of its basis limit in a vacuum, with ωB97M-V's solvation energy added: Hartree–Fock in quadruple zeta, MP2's correlation extrapolated from triple and quadruple zeta (both by PySCF), and Psi4's DLPNO-CCSD(T) less its local MP2 in triple zeta, with its normal cut-offs, but for a tight one on pairs and looser ones on triples. The bases are jun-cc-pV(n+d)Z for H, B to F and Al to Cl, cc-pwCVnZ for the d block, and aug-cc-pwCVnZ less its highest diffuse shell for the heavier p block, with core potentials from Cu on. The d block's outer cores and the heavier p block's d shells are correlated, and other cores are frozen. On 14 small reactions of ours, the local approximation was 0.014 eV (0.6% of their mean size) from canonical CCSD(T) on average, and at most 0.04 eV (3%), and bound every complex a little too weakly.", "charges_and_bond_orders": "Charges, Wiberg's bond orders (both in intrinsic atomic orbitals) and frontier levels are ωB97M-V's in SMD. Atoms are numbered by their lines in that point's own structure, and angles are in degrees.", "free_energies": "A free energy adds to each method's energy the zero-point and thermal terms of a rigid rotor and harmonic oscillator, with Grimme's free-rotor entropy for soft modes, at 1 mol/L. Each state is the lowest arrangement that was found for it, with no symmetry number or entropy of conformers, so values are for one bond. Changes of conformer and of hydrogen bonds, the moves of protons away from an intermediate's centre or within the reactants' and products' complexes, and a metal's uptake of water are all taken to be fast.", "barriers_and_rates": "The barrier is the largest rise in free energy along the path, from the separate reactants, their complex, or any intermediate that is reached before that rise's top. B3LYP-D4, with estimated thermal terms, judges which minima off the path are so reached. But where such a minimum seemed deep enough to raise the barrier, and its way in lay within about 30 kJ/mol of that top, ωB97M-V at 25 °C settles it for all methods. Every method's barrier is along the path that is lowest by ωB97M-V, which needn't be its own lowest. Rates are Eyring's, with no tunnelling or recrossing. The continuum is that of pure water at 25 °C at every temperature, which is a rough stand-in for a hot or concentrated bath, and its own entropy is counted in the energy. Bringing molecules together costs a gas's entropy here, so a barrier from the separate reactants probably grows too fast with temperature, by roughly 15 kJ/mol in 100 K, and these rates give no reliable activation energy."}, "known_errors": "These calculations missed their check against measurements, in every method. On 31 measured rates of molecules in water, ωB97M-V's barriers are 13 kJ/mol (17%) off on average, which is over a hundredfold in rate. It orders 49 of 53 clearly different pairs of molecules' rates rightly, but its differences are about as far off as the measured ones are large. Against 19 etch rates of Si, Ge and their compounds, each taken as one site's barrier, it's 27 kJ/mol (30%) off, and orders only 16 of 21 clear pairs rightly, so it doesn't predict selectivities. Its 22 activation energies are 30 kJ/mol (51%) too low on average. No molecule tested an oxidation, fluoride's attack on Si, or any bond of Si or Ge but Si–O, and nothing tested HfO₂, ZrO₂, a low-k film or any III–V compound but AlN. For Si–O bonds, ωB97M-V's barriers are 13 kJ/mol (19%) too high on average for four methylsiloxanes with H₃O⁺ and OH⁻, but 30 (30%) too low against six etch rates of silica. H₃O⁺ has to stay beside the bond, and one of its own few waters attacks, so its barrier is probably higher than in a bath. Water's own path also runs in such a bath, so a barrier above water's doesn't mean that this etchant slows the step. In our own tests, three new searches in place of the one, with an earlier and less thorough way of following them up, moved 102 barriers by 4 kJ/mol (6%) on average, 13 of them by over 10, and by at most 26. Converging and vibrating the structures again in a triple-zeta basis on every atom moved 21 smaller cases' barriers by 1.2 kJ/mol (1.4%) on average, and by at most 4. The forces leave out the grid's response. Adding it, on a finer grid, moved 34 structures' free energies by 0.3 kJ/mol on average (0.4% of a typical barrier), and by at most 3.", "separate_reactants": {"about": "The zero of every level is the cluster alone at 1 mol/L, and the etchant together with its waters at 1 mol/L, each in the continuum.", "cluster": {"centre": "Si2", "centre's_charge": 2.09, "centre's_neighbours": [{"atoms": "Si2–O6", "group": "O(Si), which leaves", "length_ang": 1.59, "bond_order": 0.78, "charge": -1.02, "hydrogen_bonds_accepted": 0}, {"atoms": "Si2–F1", "group": "F", "length_ang": 1.597, "bond_order": 0.64, "charge": -0.58, "hydrogen_bonds_accepted": 0, "angle_from_the_leaving_atom": 109}, {"atoms": "Si2–F3", "group": "F", "length_ang": 1.596, "bond_order": 0.64, "charge": -0.58, "hydrogen_bonds_accepted": 0, "angle_from_the_leaving_atom": 109}, {"atoms": "Si2–O4", "group": "O(Si)", "length_ang": 1.589, "bond_order": 0.78, "charge": -1.02, "hydrogen_bonds_accepted": 0, "angle_from_the_leaving_atom": 115}], "highest_filled_eV": -11.351, "lowest_empty_eV": 0.655, "imaginary_modes_counted_as_real_per_cm": ["36i"]}, "etchant_with_its_waters": {"molecules": "H₃O⁺ + 3 H₂O", "highest_filled_eV": -12.24, "imaginary_modes_counted_as_real_per_cm": ["30i"]}}, "mechanism": "associative: the centre takes a new group, and the bond breaks afterwards", "lowest_path_found": [{"point": "the reactants' complex", "molecules": "Si₃H₆O₂F₂ + H₃O⁺ + 3 H₂O", "energy_without_thermal_terms_by_ωB97M-V_kJ_per_mol": -27.0, "centre": "Si2", "centre's_charge": 2.07, "centre's_neighbours": [{"atoms": "Si2–O6", "group": "O(Si), which leaves", "length_ang": 1.586, "bond_order": 0.79, "charge": -1.01, "hydrogen_bonds_accepted": 0}, {"atoms": "Si2–F1", "group": "F", "length_ang": 1.598, "bond_order": 0.64, "charge": -0.57, "hydrogen_bonds_accepted": 0, "angle_from_the_leaving_atom": 108}, {"atoms": "Si2–F3", "group": "F", "length_ang": 1.596, "bond_order": 0.64, "charge": -0.57, "hydrogen_bonds_accepted": 0, "angle_from_the_leaving_atom": 112}, {"atoms": "Si2–O4", "group": "O(Si)", "length_ang": 1.602, "bond_order": 0.76, "charge": -1.01, "hydrogen_bonds_accepted": 1, "angle_from_the_leaving_atom": 114}]}, {"point": "saddle 1", "what": "Between the two ends of its descents, Si2–O8 forms.", "unstable_mode_per_cm": "152i", "that_mode_mostly_changes": ["Si2–O8"], "free_energy_at_25_C_kJ_per_mol": {"ωB97M-V": 72.1, "PBE0-D3(BJ)": 76.0, "r²SCAN-D4": 70.8, "LC-ωPBE-D3(BJ)": 76.2, "CCSD(T)": 82.2, "ωB97M-V in C-PCM": 82.7}, "energy_without_thermal_terms_by_ωB97M-V_kJ_per_mol": -6.8, "centre": "Si2", "centre's_charge": 2.01, "centre's_neighbours": [{"atoms": "Si2–O6", "group": "O(Si), which leaves", "length_ang": 1.61, "bond_order": 0.75, "charge": -1.01, "hydrogen_bonds_accepted": 0}, {"atoms": "Si2–F1", "group": "F", "length_ang": 1.636, "bond_order": 0.59, "charge": -0.6, "hydrogen_bonds_accepted": 0, "angle_from_the_leaving_atom": 101}, {"atoms": "Si2–F3", "group": "F", "length_ang": 1.604, "bond_order": 0.64, "charge": -0.57, "hydrogen_bonds_accepted": 0, "angle_from_the_leaving_atom": 117}, {"atoms": "Si2–O4", "group": "O(Si)", "length_ang": 1.625, "bond_order": 0.72, "charge": -1.01, "hydrogen_bonds_accepted": 1, "angle_from_the_leaving_atom": 119}, {"atoms": "Si2–O8", "group": "OH₂", "length_ang": 2.292, "bond_order": 0.2, "charge": -0.73, "hydrogen_bonds_accepted": 0, "angle_from_the_leaving_atom": 83}]}, {"point": "intermediate 1", "what": "an adduct", "molecules": "Si₃H₈O₃F₂ + H₃O⁺ + 2 H₂O", "free_energy_at_25_C_kJ_per_mol": {"ωB97M-V": 68.2, "PBE0-D3(BJ)": 70.2, "r²SCAN-D4": 66.5, "LC-ωPBE-D3(BJ)": 69.8, "CCSD(T)": 77.8, "ωB97M-V in C-PCM": 84.8}, "energy_without_thermal_terms_by_ωB97M-V_kJ_per_mol": -13.3, "centre": "Si2", "centre's_charge": 1.99, "centre's_neighbours": [{"atoms": "Si2–O6", "group": "O(Si), which leaves", "length_ang": 1.629, "bond_order": 0.72, "charge": -1.02, "hydrogen_bonds_accepted": 0}, {"atoms": "Si2–F1", "group": "F", "length_ang": 1.62, "bond_order": 0.62, "charge": -0.58, "hydrogen_bonds_accepted": 0, "angle_from_the_leaving_atom": 123}, {"atoms": "Si2–F3", "group": "F", "length_ang": 1.677, "bond_order": 0.54, "charge": -0.61, "hydrogen_bonds_accepted": 0, "angle_from_the_leaving_atom": 96}, {"atoms": "Si2–O4", "group": "O(Si)", "length_ang": 1.661, "bond_order": 0.67, "charge": -1.0, "hydrogen_bonds_accepted": 1, "angle_from_the_leaving_atom": 119}, {"atoms": "Si2–O10", "group": "OH₂", "length_ang": 1.928, "bond_order": 0.38, "charge": -0.68, "hydrogen_bonds_accepted": 0, "angle_from_the_leaving_atom": 85}]}, {"point": "saddle 2", "what": "Between the two ends of its descents, H26 moves from O11 to O6.", "unstable_mode_per_cm": "468i", "that_mode_mostly_changes": ["O6–H26", "O11–H26"], "free_energy_at_25_C_kJ_per_mol": {"ωB97M-V": 79.2, "PBE0-D3(BJ)": 77.8, "r²SCAN-D4": 70.1, "LC-ωPBE-D3(BJ)": 76.9, "CCSD(T)": 89.4, "ωB97M-V in C-PCM": 89.7}, "energy_without_thermal_terms_by_ωB97M-V_kJ_per_mol": 10.2, "centre": "Si2", "centre's_charge": 2.0, "centre's_neighbours": [{"atoms": "Si2–O6", "group": "OH(Si), which leaves", "length_ang": 1.794, "bond_order": 0.49, "charge": -0.91, "hydrogen_bonds_accepted": 0}, {"atoms": "Si2–F1", "group": "F", "length_ang": 1.675, "bond_order": 0.54, "charge": -0.62, "hydrogen_bonds_accepted": 0, "angle_from_the_leaving_atom": 176}, {"atoms": "Si2–F3", "group": "F", "length_ang": 1.625, "bond_order": 0.61, "charge": -0.59, "hydrogen_bonds_accepted": 0, "angle_from_the_leaving_atom": 90}, {"atoms": "Si2–O4", "group": "O(Si)", "length_ang": 1.64, "bond_order": 0.7, "charge": -1.01, "hydrogen_bonds_accepted": 0, "angle_from_the_leaving_atom": 89}, {"atoms": "Si2–O10", "group": "OH₂", "length_ang": 1.719, "bond_order": 0.57, "charge": -0.72, "hydrogen_bonds_accepted": 0, "angle_from_the_leaving_atom": 88}], "other_changing_bonds": [{"atoms": "O6–H26", "length_ang": 1.206, "bond_order": 0.41}, {"atoms": "O11–H26", "length_ang": 1.208, "bond_order": 0.41}]}, {"point": "intermediate 2", "what": "an adduct", "molecules": "Si₃H₉O₃F₂⁺ + 3 H₂O", "free_energy_at_25_C_kJ_per_mol": {"ωB97M-V": 77.7, "PBE0-D3(BJ)": 78.1, "r²SCAN-D4": 72.2, "LC-ωPBE-D3(BJ)": 76.3, "CCSD(T)": 86.7, "ωB97M-V in C-PCM": 85.0}, "energy_without_thermal_terms_by_ωB97M-V_kJ_per_mol": 5.3, "note": "It's the same molecule as intermediate 3, but for its conformer and any protons away from the centre, with a like group named as the one that leaves. So no saddle need be crossed between them.", "centre": "Si2", "centre's_charge": 2.0, "centre's_neighbours": [{"atoms": "Si2–O6", "group": "OH(Si), which leaves", "length_ang": 1.866, "bond_order": 0.41, "charge": -0.83, "hydrogen_bonds_accepted": 0}, {"atoms": "Si2–F1", "group": "F", "length_ang": 1.618, "bond_order": 0.62, "charge": -0.58, "hydrogen_bonds_accepted": 0, "angle_from_the_leaving_atom": 87}, {"atoms": "Si2–F3", "group": "F", "length_ang": 1.662, "bond_order": 0.56, "charge": -0.61, "hydrogen_bonds_accepted": 0, "angle_from_the_leaving_atom": 178}, {"atoms": "Si2–O4", "group": "O(Si)", "length_ang": 1.633, "bond_order": 0.7, "charge": -1.01, "hydrogen_bonds_accepted": 0, "angle_from_the_leaving_atom": 86}, {"atoms": "Si2–O10", "group": "OH₂", "length_ang": 1.692, "bond_order": 0.61, "charge": -0.75, "hydrogen_bonds_accepted": 0, "angle_from_the_leaving_atom": 87}], "imaginary_modes_counted_as_real_per_cm": ["42i"]}, {"point": "intermediate 3", "what": "an adduct", "molecules": "Si₃H₉O₃F₂⁺ + 3 H₂O", "free_energy_at_25_C_kJ_per_mol": {"ωB97M-V": 77.4, "PBE0-D3(BJ)": 77.8, "r²SCAN-D4": 71.9, "LC-ωPBE-D3(BJ)": 76.1, "CCSD(T)": 86.6, "ωB97M-V in C-PCM": 84.4}, "energy_without_thermal_terms_by_ωB97M-V_kJ_per_mol": 5.6, "note": "It's the same molecule as intermediate 2, but for its conformer and any protons away from the centre, with a like group named as the one that leaves. So no saddle need be crossed between them.", "centre": "Si2", "centre's_charge": 2.0, "centre's_neighbours": [{"atoms": "Si2–O6", "group": "O(Si), which leaves", "length_ang": 1.634, "bond_order": 0.7, "charge": -1.01, "hydrogen_bonds_accepted": 0}, {"atoms": "Si2–F1", "group": "F", "length_ang": 1.618, "bond_order": 0.62, "charge": -0.58, "hydrogen_bonds_accepted": 0, "angle_from_the_leaving_atom": 121}, {"atoms": "Si2–F3", "group": "F", "length_ang": 1.663, "bond_order": 0.56, "charge": -0.61, "hydrogen_bonds_accepted": 0, "angle_from_the_leaving_atom": 95}, {"atoms": "Si2–O4", "group": "OH(Si)", "length_ang": 1.868, "bond_order": 0.41, "charge": -0.83, "hydrogen_bonds_accepted": 0, "angle_from_the_leaving_atom": 86}, {"atoms": "Si2–O10", "group": "OH₂", "length_ang": 1.691, "bond_order": 0.61, "charge": -0.75, "hydrogen_bonds_accepted": 0, "angle_from_the_leaving_atom": 122}], "imaginary_modes_counted_as_real_per_cm": ["43i"]}, {"point": "saddle 3", "what": "Between the two ends of its descents, H23 moves from O10 to O9.", "unstable_mode_per_cm": "288i", "that_mode_mostly_changes": ["O9–H23", "O10–H23"], "free_energy_at_25_C_kJ_per_mol": {"ωB97M-V": 77.8, "PBE0-D3(BJ)": 77.8, "r²SCAN-D4": 71.6, "LC-ωPBE-D3(BJ)": 76.3, "CCSD(T)": 87.7, "ωB97M-V in C-PCM": 85.7}, "energy_without_thermal_terms_by_ωB97M-V_kJ_per_mol": 6.4, "centre": "Si2", "centre's_charge": 2.0, "centre's_neighbours": [{"atoms": "Si2–O6", "group": "O(Si), which leaves", "length_ang": 1.635, "bond_order": 0.7, "charge": -1.01, "hydrogen_bonds_accepted": 0}, {"atoms": "Si2–F1", "group": "F", "length_ang": 1.619, "bond_order": 0.62, "charge": -0.58, "hydrogen_bonds_accepted": 0, "angle_from_the_leaving_atom": 121}, {"atoms": "Si2–F3", "group": "F", "length_ang": 1.664, "bond_order": 0.55, "charge": -0.61, "hydrogen_bonds_accepted": 0, "angle_from_the_leaving_atom": 95}, {"atoms": "Si2–O4", "group": "OH(Si)", "length_ang": 1.88, "bond_order": 0.4, "charge": -0.83, "hydrogen_bonds_accepted": 0, "angle_from_the_leaving_atom": 85}, {"atoms": "Si2–O10", "group": "OH₂", "length_ang": 1.682, "bond_order": 0.64, "charge": -0.77, "hydrogen_bonds_accepted": 0, "angle_from_the_leaving_atom": 122}], "other_changing_bonds": [{"atoms": "O9–H23", "length_ang": 1.269, "bond_order": 0.36}, {"atoms": "O10–H23", "length_ang": 1.15, "bond_order": 0.47}]}, {"point": "intermediate 4", "what": "an adduct", "molecules": "Si₃H₈O₃F₂ + H₃O⁺ + 2 H₂O", "free_energy_at_25_C_kJ_per_mol": {"ωB97M-V": 75.8, "PBE0-D3(BJ)": 75.5, "r²SCAN-D4": 71.0, "LC-ωPBE-D3(BJ)": 74.8, "CCSD(T)": 86.4, "ωB97M-V in C-PCM": 86.4}, "energy_without_thermal_terms_by_ωB97M-V_kJ_per_mol": -4.9, "note": "It's the same molecule as intermediate 5, but for its conformer and any protons away from the centre, with a like group named as the one that leaves. So no saddle need be crossed between them.", "centre": "Si2", "centre's_charge": 1.99, "centre's_neighbours": [{"atoms": "Si2–O6", "group": "O(Si), which leaves", "length_ang": 1.641, "bond_order": 0.69, "charge": -1.01, "hydrogen_bonds_accepted": 0}, {"atoms": "Si2–F1", "group": "F", "length_ang": 1.624, "bond_order": 0.61, "charge": -0.59, "hydrogen_bonds_accepted": 0, "angle_from_the_leaving_atom": 120}, {"atoms": "Si2–F3", "group": "F", "length_ang": 1.679, "bond_order": 0.54, "charge": -0.62, "hydrogen_bonds_accepted": 0, "angle_from_the_leaving_atom": 95}, {"atoms": "Si2–O4", "group": "OH(Si)", "length_ang": 1.859, "bond_order": 0.41, "charge": -0.85, "hydrogen_bonds_accepted": 0, "angle_from_the_leaving_atom": 86}, {"atoms": "Si2–O10", "group": "OH", "length_ang": 1.674, "bond_order": 0.67, "charge": -0.84, "hydrogen_bonds_accepted": 1, "angle_from_the_leaving_atom": 122}]}, {"point": "intermediate 5", "what": "an adduct", "molecules": "Si₃H₈O₃F₂ + H₃O⁺ + 2 H₂O", "free_energy_at_25_C_kJ_per_mol": {"ωB97M-V": 72.9, "PBE0-D3(BJ)": 72.9, "r²SCAN-D4": 69.0, "LC-ωPBE-D3(BJ)": 72.0, "CCSD(T)": 83.7, "ωB97M-V in C-PCM": 83.1}, "energy_without_thermal_terms_by_ωB97M-V_kJ_per_mol": -7.1, "note": "It's the same molecule as intermediate 4, but for its conformer and any protons away from the centre, with a like group named as the one that leaves. So no saddle need be crossed between them.", "centre": "Si2", "centre's_charge": 1.99, "centre's_neighbours": [{"atoms": "Si2–O6", "group": "OH(Si), which leaves", "length_ang": 1.887, "bond_order": 0.39, "charge": -0.83, "hydrogen_bonds_accepted": 0}, {"atoms": "Si2–F1", "group": "F", "length_ang": 1.674, "bond_order": 0.55, "charge": -0.62, "hydrogen_bonds_accepted": 0, "angle_from_the_leaving_atom": 179}, {"atoms": "Si2–F3", "group": "F", "length_ang": 1.623, "bond_order": 0.61, "charge": -0.59, "hydrogen_bonds_accepted": 0, "angle_from_the_leaving_atom": 87}, {"atoms": "Si2–O4", "group": "O(Si)", "length_ang": 1.638, "bond_order": 0.69, "charge": -1.01, "hydrogen_bonds_accepted": 0, "angle_from_the_leaving_atom": 85}, {"atoms": "Si2–O10", "group": "OH", "length_ang": 1.668, "bond_order": 0.68, "charge": -0.85, "hydrogen_bonds_accepted": 1, "angle_from_the_leaving_atom": 86}]}, {"point": "saddle 4", "what": "Between the two ends of its descents, Si2–O6 breaks.", "unstable_mode_per_cm": "152i", "that_mode_mostly_changes": ["Si2–O6"], "free_energy_at_25_C_kJ_per_mol": {"ωB97M-V": 78.7, "PBE0-D3(BJ)": 80.3, "r²SCAN-D4": 75.4, "LC-ωPBE-D3(BJ)": 81.2, "CCSD(T)": 90.6, "ωB97M-V in C-PCM": 90.2}, "energy_without_thermal_terms_by_ωB97M-V_kJ_per_mol": 1.2, "centre": "Si2", "centre's_charge": 2.02, "centre's_neighbours": [{"atoms": "Si2–O6", "group": "OH(Si), which leaves", "length_ang": 2.258, "bond_order": 0.21, "charge": -0.86, "hydrogen_bonds_accepted": 0}, {"atoms": "Si2–F1", "group": "F", "length_ang": 1.608, "bond_order": 0.62, "charge": -0.57, "hydrogen_bonds_accepted": 0, "angle_from_the_leaving_atom": 79}, {"atoms": "Si2–F3", "group": "F", "length_ang": 1.631, "bond_order": 0.59, "charge": -0.6, "hydrogen_bonds_accepted": 0, "angle_from_the_leaving_atom": 175}, {"atoms": "Si2–O4", "group": "O(Si)", "length_ang": 1.606, "bond_order": 0.76, "charge": -1.01, "hydrogen_bonds_accepted": 0, "angle_from_the_leaving_atom": 84}, {"atoms": "Si2–O9", "group": "OH", "length_ang": 1.647, "bond_order": 0.71, "charge": -0.86, "hydrogen_bonds_accepted": 1, "angle_from_the_leaving_atom": 80}]}, {"point": "the products' complex", "molecules": "Si₂H₄O₂F₂ + SiH₄O + H₃O⁺ + 2 H₂O", "energy_without_thermal_terms_by_ωB97M-V_kJ_per_mol": -16.1, "centre": "Si2", "centre's_charge": 2.06, "centre's_neighbours": [{"atoms": "Si2–O6", "group": "OH(Si), which leaves", "length_ang": 3.993, "bond_order": 0, "charge": -0.85, "hydrogen_bonds_accepted": 1}, {"atoms": "Si2–F1", "group": "F", "length_ang": 1.595, "bond_order": 0.64, "charge": -0.58, "hydrogen_bonds_accepted": 0}, {"atoms": "Si2–F3", "group": "F", "length_ang": 1.606, "bond_order": 0.62, "charge": -0.57, "hydrogen_bonds_accepted": 1}, {"atoms": "Si2–O4", "group": "O(Si)", "length_ang": 1.591, "bond_order": 0.78, "charge": -1.02, "hydrogen_bonds_accepted": 0}, {"atoms": "Si2–O10", "group": "OH", "length_ang": 1.6, "bond_order": 0.83, "charge": -0.92, "hydrogen_bonds_accepted": 0}]}], "barrier": {"range_over_the_methods_kJ_per_mol": 15.2, "that_range_as_percent_of_ωB97M-V's_barrier": 19, "by_ωB97M-V_it_runs": "from the separate reactants to saddle 2", "its_parts_by_ωB97M-V_kJ_per_mol": {"energy_in_a_vacuum": 38.5, "the_continuum": -28.3, "zero_point_energy": 4.2, "thermal_enthalpy": -6.8, "minus_T_times_entropy": 71.6}, "the_same_rise_by_the_structures'_B3LYP-D4_kJ_per_mol": 82.2}, "rates": [{"celsius": 25, "barrier_by_ωB97M-V_kJ_per_mol": 79.2, "log10_of_the_rate_per_second_with_1_mol_per_L_of_etchant": {"ωB97M-V": -1.1, "PBE0-D3(BJ)": -1.3, "r²SCAN-D4": -0.4, "LC-ωPBE-D3(BJ)": -1.4, "CCSD(T)": -3.1, "ωB97M-V in C-PCM": -3.0}, "log10_of_the_dilute_rate_constant_from_the_separate_reactants_by_ωB97M-V_L_per_mol_s": -1.1}, {"celsius": 80, "barrier_by_ωB97M-V_kJ_per_mol": 91.6, "log10_of_the_rate_per_second_with_1_mol_per_L_of_etchant": {"ωB97M-V": -0.7, "PBE0-D3(BJ)": -0.9, "r²SCAN-D4": -0.1, "LC-ωPBE-D3(BJ)": -1.0, "CCSD(T)": -2.4, "ωB97M-V in C-PCM": -2.3}}, {"celsius": 160, "barrier_by_ωB97M-V_kJ_per_mol": 109.3, "log10_of_the_rate_per_second_with_1_mol_per_L_of_etchant": {"ωB97M-V": -0.2, "PBE0-D3(BJ)": -0.4, "r²SCAN-D4": 0.2, "LC-ωPBE-D3(BJ)": -0.5, "CCSD(T)": -1.6, "ωB97M-V in C-PCM": -1.6}}], "net_reaction": {"about": "That bond's reaction with the neutral reagent, between separate molecules in the continuum with no explicit water, each at 1 mol/L but for water, which is pure. Against eight measured equilibria, ωB97M-V's net reactions are 28 kJ/mol (109%) too favourable for the four in which HF replaces a borate's OH, and 6 (47%) off on average for the rest.", "smiles": "F[Si](F)(O[SiH3])O[SiH3] + O >> O[SiH3] + O[Si](F)(F)O[SiH3]", "free_energy_at_25_C_kJ_per_mol": {"ωB97M-V": 6.5, "PBE0-D3(BJ)": 7.6, "r²SCAN-D4": 5.5, "LC-ωPBE-D3(BJ)": 9.4, "CCSD(T)": 9.1, "ωB97M-V in C-PCM": 7.0}, "energy_without_thermal_terms_by_ωB97M-V_kJ_per_mol": 17.1}, "other_saddles_or_held_points": {"about": "These are the structures' own B3LYP-D4 energies, with no thermal terms, above the reactants' complex. None is on the paths above.", "list": [{"between": ["intermediate 5", "an adduct"], "is_a_saddle": true, "energy_kJ_per_mol": 36.0, "changing_bonds_ang": ["O–H 1.21", "O–H 1.20"]}, {"between": ["intermediate 5", "intermediate 2"], "is_a_saddle": true, "energy_kJ_per_mol": 45.4, "changing_bonds_ang": ["O–H 1.25", "O–H 1.16"]}]}, "starts_in_the_search": 10582, "series": ["Si–OSiH₃, with F or OSiH₃ on the centre, in which what changes is the number of OSiH₃ groups on the centre", "Si(OSiH₃)–OSiH₃, with OH or F on the centre, in which what changes is the number of F groups on the centre", "Si(OSiH₃)F₂–OSiH₃ with each etchant"], "structures_ang": {"the separate cluster": ["F 0.261 2.665 0.626", "Si -0.542 1.388 0.104", "F -1.991 1.951 -0.260", "O 0.155 0.840 -1.214", "Si 0.895 -0.224 -2.245", "O -0.681 0.331 1.283", "Si -0.407 -1.057 2.145", "H 0.279 -0.064 -3.579", "H 0.693 -1.600 -1.737", "H 2.336 0.105 -2.293", "H 0.588 -1.880 1.422", "H 0.105 -0.674 3.479", "H -1.691 -1.781 2.269"], "the reactants' complex": ["F -1.579 1.219 3.292", "Si -1.240 0.294 2.034", "F -2.599 -0.495 1.749", "O -0.878 1.237 0.791", "Si -1.466 2.066 -0.534", "O -0.067 -0.688 2.453", "Si 0.881 -2.044 2.357", "O -0.791 -1.763 -0.499", "O 0.595 0.763 -3.570", "O 1.281 -0.575 -1.473", "O 2.121 1.113 0.274", "H -0.325 2.799 -1.116", "H -2.522 2.999 -0.082", "H -2.016 1.087 -1.496", "H 1.638 -2.124 3.625", "H 1.810 -1.913 1.215", "H 0.018 -3.234 2.197", "H -0.754 -2.726 -0.615", "H -1.606 -1.489 -0.952", "H 0.997 -0.037 -2.293", "H 1.329 1.375 0.772", "H -0.353 0.668 -3.759", "H 0.455 -1.048 -1.099", "H 0.727 1.716 -3.440", "H 1.629 0.079 -0.765", "H 2.718 0.720 0.932"], "saddle 1": ["F 1.605 0.334 -2.509", "Si 0.453 -0.510 -1.712", "F 0.146 -1.572 -2.874", "O 1.339 -1.034 -0.454", "Si 1.612 -2.423 0.431", "O -0.640 0.643 -1.457", "Si -0.983 2.248 -1.680", "O -1.128 -1.838 -0.716", "O 1.959 1.303 1.056", "O -0.418 1.675 1.718", "O -1.737 -0.533 1.639", "H 3.009 -2.332 0.908", "H 1.438 -3.609 -0.434", "H 0.689 -2.468 1.585", "H 0.130 3.078 -1.165", "H -1.177 2.509 -3.125", "H -2.229 2.538 -0.939", "H -1.471 -1.399 0.099", "H 2.289 2.031 0.504", "H -1.903 -1.996 -1.277", "H 1.956 0.513 0.478", "H 0.597 1.523 1.446", "H -0.931 0.785 1.708", "H -0.450 2.033 2.624", "H -2.683 -0.363 1.790", "H -1.469 -1.136 2.354"], "intermediate 1": ["F -0.586 3.322 0.061", "Si -0.564 1.710 -0.092", "F -1.733 1.754 -1.293", "O 0.610 1.075 -1.082", "Si 0.757 1.122 -2.753", "O -1.387 0.712 0.899", "Si -2.678 -0.320 0.825", "O 1.706 -1.159 -0.023", "O 1.276 -0.572 2.476", "O 0.729 1.788 1.336", "O 0.154 -2.930 -0.940", "H -0.209 0.192 -3.378", "H 0.535 2.505 -3.227", "H 2.140 0.686 -3.041", "H -2.509 -1.255 -0.314", "H -3.939 0.441 0.666", "H -2.698 -1.075 2.097", "H 1.061 -1.902 -0.370", "H 1.392 -0.297 -0.418", "H 1.582 -1.062 0.977", "H 0.518 -1.001 2.907", "H 2.012 -0.625 3.109", "H 1.572 2.238 1.153", "H 0.938 0.939 1.820", "H 0.069 -3.704 -0.359", "H -0.749 -2.581 -1.032"], "saddle 2": ["F -1.850 1.525 0.622", "Si -0.650 0.371 0.804", "F -0.178 1.021 2.216", "O -1.698 -0.890 0.755", "Si -3.321 -1.167 0.572", "O 0.699 -0.808 0.908", "Si 0.530 -2.488 0.837", "O -0.745 2.899 -2.011", "O 2.450 0.504 -1.565", "O 0.095 1.012 -0.606", "O 2.962 0.015 1.020", "H -3.503 -2.635 0.606", "H -4.076 -0.537 1.681", "H -3.787 -0.628 -0.726", "H -0.236 -2.992 1.993", "H -0.080 -2.897 -0.444", "H 1.925 -2.980 0.908", "H 3.058 0.796 1.592", "H -1.620 2.715 -2.393", "H -0.856 3.724 -1.510", "H 2.544 -0.290 -2.117", "H 2.766 1.243 -2.111", "H -0.304 1.814 -1.159", "H 0.996 0.736 -0.990", "H 3.056 0.322 0.081", "H 1.821 -0.385 1.035"], "intermediate 2": ["F 0.006 1.756 1.613", "Si -0.150 0.238 1.075", "F -1.270 -0.147 2.241", "O 0.919 -0.926 1.489", "Si 1.063 -2.178 2.568", "O 1.064 0.678 -0.272", "Si 2.452 -0.236 -0.684", "O -3.681 -0.713 0.231", "O 0.508 2.639 -1.829", "O -1.296 -0.006 -0.147", "O -1.094 0.479 -2.554", "H -0.061 -3.126 2.394", "H 1.076 -1.651 3.952", "H 2.347 -2.846 2.262", "H 3.431 -0.184 0.415", "H 2.965 0.470 -1.877", "H 2.046 -1.612 -1.021", "H 1.263 3.002 -2.322", "H -4.204 -0.029 0.683", "H -3.753 -1.500 0.797", "H 0.072 3.402 -1.413", "H 0.873 1.507 -0.846", "H -2.276 -0.296 0.064", "H -1.169 0.170 -1.204", "H -0.580 -0.189 -3.038", "H -0.553 1.299 -2.576"], "intermediate 3": ["F 1.182 1.824 0.964", "Si 0.985 0.325 0.388", "F 2.567 0.215 -0.111", "O -0.809 0.451 0.896", "Si -1.640 -0.690 1.866", "O 1.041 -0.976 1.375", "Si 2.112 -2.162 1.828", "O -2.236 2.352 -0.084", "O -1.838 0.478 -2.089", "O 0.441 0.213 -1.209", "O 1.930 0.025 -3.234", "H -1.074 -0.699 3.226", "H -3.021 -0.162 1.876", "H -1.588 -2.012 1.217", "H 2.562 -2.914 0.635", "H 3.273 -1.556 2.517", "H 1.377 -3.055 2.750", "H -1.795 3.213 -0.179", "H -1.355 1.250 0.560", "H -3.064 2.530 0.393", "H -2.220 1.185 -1.521", "H -2.395 -0.305 -1.951", "H -0.580 0.287 -1.570", "H 1.104 0.135 -2.010", "H 2.518 0.792 -3.339", "H 2.523 -0.744 -3.197"], "saddle 3": ["F 1.186 1.808 0.959", "Si 0.986 0.311 0.378", "F 2.572 0.197 -0.114", "O -0.812 0.443 0.908", "Si -1.633 -0.694 1.890", "O 1.040 -0.987 1.371", "Si 2.113 -2.164 1.837", "O -2.251 2.341 -0.100", "O -1.800 0.522 -2.088", "O 0.428 0.202 -1.205", "O 1.937 0.037 -3.253", "H -1.055 -0.699 3.245", "H -3.014 -0.166 1.914", "H -1.591 -2.019 1.247", "H 2.574 -2.923 0.652", "H 3.269 -1.549 2.528", "H 1.379 -3.055 2.762", "H -1.822 3.209 -0.189", "H -1.359 1.235 0.573", "H -3.097 2.506 0.347", "H -2.187 1.223 -1.509", "H -2.361 -0.265 -1.979", "H -0.646 0.312 -1.603", "H 1.089 0.131 -1.990", "H 2.544 0.790 -3.336", "H 2.511 -0.747 -3.244"], "intermediate 4": ["F -0.517 2.330 -1.457", "Si 0.632 1.517 -0.646", "F 1.852 2.440 -1.337", "O -0.728 0.485 0.090", "Si -0.987 0.210 1.746", "O 0.996 1.941 0.897", "Si 2.099 2.869 1.711", "O -2.242 -0.594 -1.571", "O 0.953 -2.308 -0.620", "O 1.197 0.103 -1.340", "O -1.414 -3.169 -1.084", "H 0.214 -0.404 2.341", "H -2.117 -0.745 1.762", "H -1.366 1.464 2.424", "H 1.970 4.289 1.310", "H 3.474 2.390 1.436", "H 1.792 2.721 3.151", "H -1.836 -3.589 -0.315", "H -3.183 -0.443 -1.388", "H -1.396 0.038 -0.597", "H 1.144 -2.374 0.333", "H 0.001 -2.666 -0.785", "H 1.018 -1.310 -0.901", "H 1.982 0.198 -1.903", "H -2.094 -1.563 -1.464", "H -1.443 -3.832 -1.794"], "intermediate 5": ["F -1.282 0.286 3.008", "Si -0.939 -0.060 1.406", "F -1.735 -1.472 1.469", "O -1.688 1.266 0.801", "Si -2.496 2.605 1.346", "O -0.557 -0.475 -0.395", "Si -0.921 0.502 -1.744", "O 2.739 -1.272 -1.682", "O 2.590 0.520 0.013", "O 0.709 -0.106 1.654", "O 0.587 -2.744 -0.855", "H -2.858 3.395 0.149", "H -1.617 3.403 2.233", "H -3.719 2.201 2.078", "H -0.366 -0.268 -2.878", "H -2.380 0.651 -1.884", "H -0.233 1.798 -1.607", "H 2.670 -0.254 -0.736", "H 2.357 1.357 -0.427", "H 3.581 -1.752 -1.624", "H 2.032 -1.923 -1.451", "H 1.832 0.281 0.654", "H 0.995 0.038 2.570", "H -0.127 -1.383 -0.570", "H 0.103 -3.317 -1.474", "H 0.723 -3.277 -0.054"], "saddle 4": ["F -1.789 -0.466 2.024", "Si -1.021 0.910 1.703", "F -1.953 1.892 2.613", "O 0.399 1.124 2.423", "Si 1.933 0.536 2.646", "O 0.119 -0.537 0.398", "Si -0.160 -2.181 0.226", "O 1.660 0.597 -1.451", "O -1.321 1.566 0.222", "O -0.158 -0.296 -3.249", "O -2.139 0.354 -1.967", "H 2.752 0.789 1.441", "H 2.496 1.270 3.801", "H 1.884 -0.913 2.941", "H -1.518 -2.410 -0.316", "H -0.023 -2.818 1.552", "H 0.858 -2.704 -0.715", "H 2.583 0.294 -1.451", "H 1.704 1.566 -1.395", "H 0.705 -0.094 -0.278", "H -1.798 2.413 0.233", "H -1.815 0.784 -1.115", "H -0.075 -1.260 -3.337", "H 0.604 -0.006 -2.683", "H -1.261 0.019 -2.549", "H -2.666 -0.426 -1.716"], "the products' complex": ["F -3.525 -0.752 -1.089", "Si -1.967 -0.563 -0.803", "F -1.813 -0.981 0.740", "O -1.573 0.972 -0.941", "Si -0.745 2.288 -1.510", "O 0.906 1.254 1.293", "Si -0.173 1.428 2.569", "O 0.396 -2.795 1.381", "O 1.846 -0.972 0.353", "O -1.181 -1.586 -1.750", "O 1.408 -1.064 -2.228", "H 0.620 1.872 -1.902", "H -0.698 3.301 -0.435", "H -1.474 2.819 -2.684", "H 0.410 2.350 3.571", "H -0.345 0.072 3.127", "H -1.462 1.962 2.080", "H -0.493 -2.410 1.473", "H 1.716 -0.995 -0.649", "H 0.670 -3.028 2.283", "H 1.489 -0.089 0.700", "H 1.273 -1.723 0.773", "H -0.229 -1.428 -1.987", "H 1.929 -1.725 -2.715", "H 1.459 2.010 1.037", "H 1.559 -0.218 -2.684"]}, "run_times": ["search by a learned potential (OrbMol-v2) plus a model of solvation (26 atoms): 964 s on 32 vCPUs (AMD EPYC).", "convergence of saddles, with the descents to their ends, by B3LYP-D4 in C-PCM water, in PySCF, 8 runs (26 atoms): 278 to 1,002 s each on 8 vCPUs (AMD EPYC, Intel Xeon).", "relaxation of the lowest candidates by B3LYP-D4 in C-PCM water, in PySCF, 8 runs (26 atoms): 37 to 737 s each on 8 vCPUs (AMD EPYC, Intel Xeon).", "vibrations by B3LYP-D4 in C-PCM water, in PySCF, 12 runs (13 to 26 atoms): 110 to 1,056 s each on 16 vCPUs (AMD EPYC, Intel Xeon).", "search by a learned potential (OrbMol-v2) plus a model of solvation, 2 runs (13 atoms): 125 to 310 s each on 16 vCPUs (AMD EPYC).", "relaxation of the lowest candidates by B3LYP-D4 in C-PCM water, in PySCF, 5 runs (3 to 13 atoms): 17 to 294 s each on 4 vCPUs (AMD EPYC).", "vibrations by B3LYP-D4 in C-PCM water, in PySCF, 4 runs (3 to 13 atoms): 7 to 150 s each on 4 vCPUs (AMD EPYC, Intel Xeon).", "search by a learned potential (OrbMol-v2) plus a model of solvation, 3 runs (3 to 10 atoms): 10 to 237 s each on 4 vCPUs (AMD EPYC, Intel Xeon).", "def2-TZVPD single points in PySCF, in four functionals in SMD water, and in ωB97M-V also in C-PCM and a vacuum, 16 runs (3 to 26 atoms): 18 to 1,408 s each on 4 vCPUs (AMD EPYC, Intel Xeon)."]}